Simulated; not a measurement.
{"material": "amorphous SiO₂/largely crystalline HfO₂ with an oxide layer of 75% P and 25% Ga", "family": "dipole layers between amorphous silica and largely crystalline hafnia", "design": {"dopant": "P", "codopant": "Ga", "share": 25}, "added_cations_1e14_per_cm2": {"Ga": 1.81, "P": 5.44}, "method": "Learned potentials made this structure. NEP89 quenched the two films, and PET-MAD relaxed them, and then, with every mass set to 25 u, melted the middle of the stack at 5000 K, held it at 3200 K for 4.5 ps, cooled it to 1400 K in 9 ps and then to 100 K, and relaxed it. r²SCAN at 500 eV (PAW, Γ point, dipole correction) then relaxed it for up to 12 steps, towards 0.12 eV/Å. Atoms tagged 0 stayed where the potentials put them, and those tagged 2 moved as one body. The undoped stacks' and crystalline oxides' values were calculated beforehand in the DFT code, with the same PAW files. A threshold shift is the vacuum step of a blank, which is the same stack with a layer of HfO₂, less this stack's. In trials with P alone, no chain of bonds joined the silica to the hafnia in 3 of 16 cells. The shift of such a cell is that of two separate faces with the oxide between them, and not of a bonded gate stack.", "check_against_measurements": "This method missed its check: for six elements, differences between mean shifts were 0.32 V off, where 0.25 was allowed and predicting no change gives 0.44. That supports a large change's direction, and not its size. The other quantities are unchecked. No measured shift was compared for Ga. No measured shift was compared for P.", "limits": "There is no silicon channel, gate metal or fixed charge, and the layer was put at the interface by hand. The potentials have no explicit long-range electrostatics. PET-MAD's energies favour large dipoles more than r²SCAN's do, so it probably exaggerates differences between layers. The slab's free faces can set its gap. The melt's height is fixed by an assumed volume for each oxide, which the added thickness mostly repeats.", "note": "This is one small glass. Its step scatters from glass to glass by 0.6 to 1.2 V, depending on the layer, so only the mean of many is a prediction. A state's shares are as the DFT code divides it among the atoms, and another division would give other shares.", "zero_of_the_shifts": "The blank only adds HfO₂ to HfO₂, which should shift nothing, yet its vacuum step lies 0.26 ± 0.05 V from that of the stack with no layer, for an unknown cause. So the zero of these shifts is unsure by about that much, and those from the blank were mostly more negative than the measured ones.", "threshold_shift_of_all_cells_V": {"mean": -0.287, "standard_error": 0.1, "cells": 124, "mean_from_the_stack_with_no_layer": -0.021}, "r2SCAN": {"vacuum_step_hafnia_less_silica_eV": -1.17, "slab_gap_eV": 4.077, "highest_filled_state_shares": {"Si": 0.0, "O": 0.95, "Hf": 0.05, "Ga": 0.0, "P": 0.0}, "lowest_empty_state_shares": {"Si": 0.0, "O": 0.35, "Hf": 0.64, "Ga": 0.0, "P": 0.0}, "threshold_shift_V": -0.374, "largest_force_left_eV_per_angstrom": 0.096, "dopants": {"Ga": {"effective_coordination_number": 3.99, "oxygen_bond_angstrom": 1.838, "share_of_its_oxygens_on_Si": 0.12, "share_of_its_oxygens_on_Hf": 0.25}, "P": {"effective_coordination_number": 3.89, "oxygen_bond_angstrom": 1.535, "share_of_its_oxygens_on_Si": 0.14, "share_of_its_oxygens_on_Hf": 0.5}}, "Si_O_Si_bridges": 46, "oxygens_on_one_Si": 4, "O_O_bonds": 0}, "structure_from_the_learned_potentials": {"cell_angstrom": [10.5, 10.5, 30.0], "elements": "Si O Si Si Si O O O O Si O O Si O O O O O Si O O Si O O Si Si O Si O Si O O O O Si O O Si O Si O O O Si Si O Si Si Si O Si O O O Si O O O O O O O O Si O O O O O Si O O Hf O Hf O O O O O O Hf O O O Hf Hf O Hf O O Hf Hf Hf O O Hf O Hf O O Hf Hf Hf O Hf O O O Hf O O Hf Hf Hf O O O O O O Hf O O Hf O O O O O O O O O O Hf O O Hf Hf O O O O O O Ga P O O O O O O P P O P O O P O O Ga O O O O O P", "tags": "00001001110001000001110011011001110110111000011011000011100110111100100022121212221221212222211121112112212222112212212112211122222111111211111111111111111111111111111111", "positions_angstrom": [[8.664, 9.329, 6.332], [10.185, 8.838, 6.271], [7.684, 6.596, 6.185], [7.259, 2.282, 8.611], [7.928, 8.705, 11.632], [2.057, 10.131, 6.253], [5.978, 1.662, 7.817], [2.678, 5.491, 11.304], [4.247, 7.369, 12.239], [2.87, 2.345, 9.234], [9.453, 3.037, 5.338], [3.985, 9.291, 7.728], [4.941, 5.082, 6.358], [10.286, 0.009, 9.692], [10.035, 4.465, 7.588], [1.264, 8.725, 8.317], [8.048, 9.364, 7.852], [1.68, 3.224, 8.385], [7.469, 8.053, 8.652], [4.024, 10.039, 12.487], [3.628, 7.358, 9.698], [3.45, 10.469, 10.982], [6.226, 5.941, 5.842], [8.746, 0.332, 5.722], [5.281, 4.424, 9.306], [3.958, 6.4, 10.982], [8.416, 2.32, 7.496], [9.167, 0.752, 10.62], [4.114, 3.327, 9.422], [5.539, 1.998, 6.272], [4.389, 0.881, 6.001], [0.29, 6.067, 12.403], [0.182, 8.103, 10.79], [7.938, 1.426, 9.813], [3.386, 0.126, 7.043], [2.979, 1.529, 10.708], [0.468, 4.941, 10.022], [2.026, 5.938, 6.206], [8.554, 10.186, 11.646], [4.975, 8.717, 12.731], [6.737, 3.697, 9.225], [6.88, 1.986, 5.349], [7.811, 8.13, 5.584], [4.512, 8.522, 9.03], [0.859, 4.606, 8.502], [9.88, 1.854, 11.581], [10.443, 2.689, 12.814], [1.22, 8.806, 6.695], [1.146, 5.076, 11.487], [5.207, 5.456, 10.549], [9.922, 4.499, 5.959], [8.8, 5.603, 5.563], [1.813, 5.718, 7.807], [5.887, 7.891, 8.511], [10.441, 7.644, 12.354], [7.854, 2.028, 14.987], [6.396, 8.854, 12.021], [4.932, 5.23, 7.962], [3.539, 5.602, 5.74], [2.112, 9.647, 10.665], [1.774, 0.013, 15.113], [0.9, 5.006, 5.442], [4.638, 9.796, 10.07], [0.821, 9.232, 9.812], [7.972, 8.056, 10.154], [8.83, 7.794, 12.61], [4.967, 3.49, 6.048], [1.839, 7.519, 5.953], [0.8, 8.395, 13.464], [8.409, 1.913, 5.925], [7.998, 6.759, 7.8], [3.024, 1.074, 8.286], [6.146, 5.238, 23.136], [7.258, 3.489, 22.845], [5.939, 6.206, 17.448], [9.979, 10.486, 22.648], [2.873, 3.077, 18.841], [7.588, 1.74, 24.659], [7.624, 0.173, 17.796], [4.779, 1.736, 24.611], [9.978, 3.482, 22.644], [3.482, 10.486, 24.234], [8.067, 2.683, 17.685], [2.01, 10.485, 22.842], [7.259, 10.491, 22.846], [7.319, 1.649, 19.402], [0.894, 1.736, 23.125], [5.875, 5.188, 20.936], [0.896, 8.736, 23.127], [2.338, 8.737, 24.657], [2.337, 1.738, 24.651], [8.734, 3.486, 24.232], [0.896, 5.235, 23.126], [10.231, 3.496, 20.482], [8.186, 10.4, 20.306], [5.194, 9.928, 16.171], [6.147, 8.74, 23.134], [9.951, 4.191, 18.432], [1.823, 7.002, 20.5], [10.39, 1.13, 18.892], [4.73, 10.489, 22.651], [5.059, 7.048, 20.371], [4.509, 10.312, 20.624], [8.733, 10.488, 24.234], [7.59, 5.237, 24.662], [1.83, 1.331, 18.519], [10.032, 1.737, 24.604], [4.78, 5.237, 24.61], [2.008, 6.986, 22.844], [6.144, 1.739, 23.135], [5.425, 8.4, 14.283], [2.834, 0.56, 20.04], [3.482, 6.985, 24.236], [3.48, 3.486, 24.234], [3.739, 9.189, 17.405], [9.977, 6.985, 22.644], [4.78, 8.736, 24.607], [2.944, 8.21, 15.961], [2.337, 5.236, 24.656], [9.976, 0.457, 15.866], [0.776, 8.749, 21.0], [8.736, 6.986, 24.235], [7.59, 8.742, 24.661], [5.297, 5.633, 15.607], [4.515, 3.94, 20.209], [4.459, 7.422, 18.242], [4.729, 6.986, 22.651], [10.032, 5.234, 24.6], [4.729, 3.486, 22.652], [2.009, 3.488, 22.839], [10.032, 8.731, 24.603], [3.403, 5.641, 20.403], [3.45, 8.338, 20.561], [6.076, 8.752, 21.001], [5.832, 1.518, 20.954], [10.19, 10.406, 20.481], [0.737, 5.244, 20.955], [7.258, 6.99, 22.851], [4.289, 2.707, 17.362], [7.266, 9.068, 19.06], [3.498, 0.871, 17.377], [8.384, 2.96, 20.375], [5.573, 2.371, 18.723], [4.925, 4.685, 18.322], [9.27, 3.935, 15.945], [0.632, 1.79, 21.058], [8.19, 0.582, 16.13], [0.484, 8.48, 17.948], [6.824, 7.125, 19.13], [0.161, 8.225, 16.483], [1.616, 9.585, 18.05], [9.189, 3.567, 13.495], [1.297, 2.075, 16.482], [9.733, 8.926, 18.749], [6.199, 9.03, 15.472], [8.754, 4.025, 17.512], [5.414, 9.864, 18.875], [0.782, 1.114, 15.424], [6.674, 7.953, 16.469], [4.952, 4.436, 13.344], [5.475, 4.412, 14.699], [7.781, 5.181, 17.492], [1.08, 3.66, 12.27], [1.425, 8.674, 15.11], [7.4, 9.834, 14.987], [0.532, 1.864, 14.069], [5.108, 3.175, 15.577], [7.16, 4.398, 14.626], [1.104, 7.236, 18.634], [8.337, 3.43, 14.769]]}, "structure_after_r2SCAN": {"cell_angstrom": [10.5, 10.5, 30.0], "elements": "Si O Si Si Si O O O O Si O O Si O O O O O Si O O Si O O Si Si O Si O Si O O O O Si O O Si O Si O O O Si Si O Si Si Si O Si O O O Si O O O O O O O O Si O O O O O Si O O Hf O Hf O O O O O O Hf O O O Hf Hf O Hf O O Hf Hf Hf O O Hf O Hf O O Hf Hf Hf O Hf O O O Hf O O Hf Hf Hf O O O O O O Hf O O Hf O O O O O O O O O O Hf O O Hf Hf O O O O O O Ga P O O O O O O P P O P O O P O O Ga O O O O O P", "tags": "00001001110001000001110011011001110110111000011011000011100110111100100022121212221221212222211121112112212222112212212112211122222111111211111111111111111111111111111111", "positions_angstrom": [[8.664, 9.329, 6.332], [10.185, 8.838, 6.271], [7.684, 6.596, 6.185], [7.259, 2.282, 8.611], [7.862, 8.753, 11.646], [2.057, 10.131, 6.253], [5.978, 1.662, 7.817], [2.636, 5.503, 11.249], [4.236, 7.388, 12.202], [2.865, 2.348, 9.228], [9.453, 3.037, 5.338], [3.985, 9.291, 7.728], [4.941, 5.082, 6.358], [10.267, 0.061, 9.672], [10.035, 4.465, 7.588], [1.264, 8.725, 8.317], [8.048, 9.364, 7.852], [1.68, 3.224, 8.385], [7.469, 8.053, 8.652], [3.944, 10.068, 12.475], [3.625, 7.35, 9.678], [3.396, 10.477, 10.968], [6.226, 5.941, 5.842], [8.746, 0.332, 5.722], [5.28, 4.419, 9.303], [3.939, 6.392, 10.969], [8.416, 2.32, 7.496], [9.119, 0.769, 10.592], [4.125, 3.309, 9.409], [5.539, 1.998, 6.272], [4.389, 0.881, 6.001], [0.294, 6.167, 12.378], [0.082, 8.117, 10.682], [7.851, 1.355, 9.785], [3.386, 0.126, 7.043], [2.937, 1.539, 10.697], [0.427, 4.961, 10.006], [2.026, 5.938, 6.206], [8.563, 10.205, 11.653], [4.898, 8.757, 12.721], [6.745, 3.701, 9.222], [6.88, 1.986, 5.349], [7.811, 8.13, 5.584], [4.512, 8.522, 9.03], [0.859, 4.606, 8.502], [9.734, 1.994, 11.459], [10.184, 2.859, 12.715], [1.22, 8.806, 6.695], [1.102, 5.133, 11.469], [5.193, 5.444, 10.55], [9.922, 4.499, 5.959], [8.8, 5.603, 5.563], [1.813, 5.718, 7.807], [5.887, 7.891, 8.511], [10.361, 7.712, 12.254], [7.516, 2.208, 14.69], [6.351, 8.937, 12.084], [4.932, 5.23, 7.962], [3.539, 5.602, 5.74], [2.065, 9.648, 10.652], [1.379, 0.204, 15.076], [0.9, 5.006, 5.442], [4.6, 9.791, 10.08], [0.781, 9.264, 9.779], [7.89, 8.098, 10.172], [8.761, 7.794, 12.577], [4.967, 3.49, 6.048], [1.839, 7.519, 5.953], [0.701, 8.603, 13.262], [8.409, 1.913, 5.925], [7.998, 6.759, 7.8], [3.024, 1.074, 8.286], [5.531, 5.371, 22.942], [6.643, 3.621, 22.652], [5.389, 6.4, 17.298], [9.364, 10.618, 22.454], [2.331, 3.282, 18.732], [6.973, 1.872, 24.466], [7.084, 0.369, 17.612], [4.164, 1.868, 24.418], [9.363, 3.614, 22.45], [2.867, 10.618, 24.041], [7.536, 2.781, 17.404], [1.395, 10.617, 22.649], [6.644, 10.623, 22.652], [6.685, 1.75, 19.2], [0.279, 1.868, 22.931], [5.296, 5.323, 20.757], [0.281, 8.868, 22.934], [1.723, 8.869, 24.464], [1.722, 1.871, 24.457], [8.119, 3.618, 24.039], [0.281, 5.367, 22.932], [9.624, 3.63, 20.296], [7.61, 10.485, 20.068], [4.756, 10.197, 15.968], [5.532, 8.872, 22.94], [9.353, 4.33, 18.247], [1.235, 7.144, 20.313], [9.876, 1.266, 18.689], [4.115, 10.621, 22.458], [4.475, 7.19, 20.193], [3.943, 10.426, 20.455], [8.118, 10.62, 24.041], [6.975, 5.369, 24.468], [1.326, 1.523, 18.398], [9.417, 1.869, 24.41], [4.165, 5.37, 24.416], [1.393, 7.118, 22.65], [5.529, 1.871, 22.941], [5.247, 8.472, 14.297], [2.27, 0.694, 19.898], [2.867, 7.117, 24.042], [2.865, 3.618, 24.041], [3.289, 9.466, 17.219], [9.362, 7.117, 22.45], [4.165, 8.868, 24.414], [2.615, 8.382, 15.794], [1.722, 5.368, 24.462], [9.571, 0.662, 15.825], [0.166, 8.881, 20.8], [8.121, 7.118, 24.042], [6.975, 8.874, 24.467], [5.022, 5.906, 15.359], [3.926, 4.085, 20.08], [3.966, 7.694, 18.091], [4.114, 7.118, 22.457], [9.417, 5.366, 24.407], [4.114, 3.618, 22.458], [1.394, 3.62, 22.645], [9.417, 8.863, 24.41], [2.818, 5.79, 20.239], [2.856, 8.487, 20.378], [5.466, 8.878, 20.813], [5.235, 1.63, 20.765], [9.596, 10.543, 20.266], [0.14, 5.379, 20.762], [6.643, 7.122, 22.657], [3.747, 3.009, 17.207], [6.723, 9.17, 18.762], [3.049, 1.13, 17.274], [7.802, 3.014, 20.15], [5.03, 2.736, 18.602], [4.272, 4.968, 18.105], [8.782, 4.143, 15.752], [0.046, 1.94, 20.863], [7.791, 0.931, 16.048], [0.017, 8.653, 17.722], [6.28, 7.216, 18.994], [-0.232, 8.375, 16.244], [1.149, 9.757, 17.846], [8.903, 3.786, 13.288], [0.888, 2.313, 16.363], [9.236, 9.098, 18.466], [5.866, 9.303, 15.448], [8.19, 4.159, 17.292], [4.923, 10.126, 18.702], [0.372, 1.297, 15.359], [6.282, 8.322, 16.596], [4.45, 4.573, 13.232], [5.099, 4.619, 14.53], [7.18, 5.278, 17.285], [0.935, 3.745, 12.286], [1.094, 8.852, 14.972], [7.066, 10.076, 14.948], [0.109, 1.996, 13.993], [4.769, 3.452, 15.505], [6.764, 4.558, 14.274], [0.594, 7.403, 18.429], [7.958, 3.627, 14.501]]}, "run_times": ["melt and quench of 2 cells with the learned potential PET-MAD, 64 runs (170 atoms): 2,056 to 5,456 s each on 4 vCPUs (AMD EPYC, Intel Xeon).", "r²SCAN relaxation, 127 runs (170 atoms): 117 to 1,226 s each on 16 vCPUs (AMD EPYC, Intel Xeon).", "HSE06 single point, 4 runs (170 atoms): 515 to 1,251 s each on 16 vCPUs (AMD EPYC, Intel Xeon)."]}